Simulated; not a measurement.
{"material": "amorphous SiO₂/largely crystalline HfO₂ with an oxide layer of 75% Ti and 25% Bi", "family": "dipole layers between amorphous silica and largely crystalline hafnia", "design": {"dopant": "Ti", "codopant": "Bi", "share": 25}, "added_cations_1e14_per_cm2": {"Bi": 1.81, "Ti": 5.44}, "method": "Learned potentials made this structure. NEP89 quenched the two films, and PET-MAD relaxed them, and then, with every mass set to 25 u, melted the middle of the stack at 5000 K, held it at 3200 K for 4.5 ps, cooled it to 1400 K in 9 ps and then to 100 K, and relaxed it. r²SCAN at 500 eV (PAW, Γ point, dipole correction) then relaxed it for up to 12 steps, towards 0.12 eV/Å. Atoms tagged 0 stayed where the potentials put them, and those tagged 2 moved as one body. The undoped stacks' and crystalline oxides' values were calculated beforehand in the DFT code, with the same PAW files. A threshold shift is the vacuum step of a blank, which is the same stack with a layer of HfO₂, less this stack's.", "check_against_measurements": "This method missed its check: for six elements, differences between mean shifts were 0.32 V off, where 0.25 was allowed and predicting no change gives 0.44. That supports a large change's direction, and not its size. The other quantities are unchecked. No measured shift was compared for Bi. Measured with Ti alone, in other stacks: about +0.25 V for 1 nm of its oxide (Maeng et al., Applied Physics Letters 96, 082905, 2010).", "limits": "There is no silicon channel, gate metal or fixed charge, and the layer was put at the interface by hand. The potentials have no explicit long-range electrostatics. PET-MAD's energies favour large dipoles more than r²SCAN's do, so it probably exaggerates differences between layers. The slab's free faces can set its gap. The melt's height is fixed by an assumed volume for each oxide, which the added thickness mostly repeats.", "note": "This is one small glass. Its step scatters from glass to glass by 0.6 to 1.2 V, depending on the layer, so only the mean of many is a prediction. A state's shares are as the DFT code divides it among the atoms, and another division would give other shares.", "zero_of_the_shifts": "The blank only adds HfO₂ to HfO₂, which should shift nothing, yet its vacuum step lies 0.26 ± 0.05 V from that of the stack with no layer, for an unknown cause. So the zero of these shifts is unsure by about that much, and those from the blank were mostly more negative than the measured ones.", "threshold_shift_of_all_cells_V": {"mean": -0.28, "standard_error": 0.057, "cells": 126, "mean_from_the_stack_with_no_layer": -0.018}, "r2SCAN": {"vacuum_step_hafnia_less_silica_eV": -1.431, "slab_gap_eV": 3.288, "highest_filled_state_shares": {"O": 0.93, "Si": 0.0, "Hf": 0.03, "Ti": 0.04, "Bi": 0.0}, "lowest_empty_state_shares": {"O": 0.2, "Si": 0.01, "Hf": 0.01, "Ti": 0.73, "Bi": 0.05}, "threshold_shift_V": -0.139, "largest_force_left_eV_per_angstrom": 0.119, "dopants": {"Bi": {"effective_coordination_number": 3.81, "oxygen_bond_angstrom": 2.215, "share_of_its_oxygens_on_Si": 0.5, "share_of_its_oxygens_on_Hf": 0.25}, "Ti": {"effective_coordination_number": 4.18, "oxygen_bond_angstrom": 1.855, "share_of_its_oxygens_on_Si": 0.57, "share_of_its_oxygens_on_Hf": 0.35}}, "Si_O_Si_bridges": 41, "oxygens_on_one_Si": 15, "O_O_bonds": 0}, "structure_from_the_learned_potentials": {"cell_angstrom": [10.5, 10.5, 29.0], "elements": "O Si Si O O Si Si O O Si O O O O O O Si Si O O O O O Si O O O O O Si O O Si Si Si O O O O O Si O Si O O Si O Si O O O O O O Si Si Si O Si O Si O O O O O Si Si Si O O O O O O O Hf O O Hf Hf O Hf O Hf O O Hf O O O Hf O O Hf O Hf O O Hf O O O O Hf O O O Hf Hf O O O Hf O Hf O Hf O O O Hf O Hf O Hf O O O Hf O O Hf O O Hf O Hf O O O Hf O O Ti Ti O O Ti O O O Bi O Ti O O O O O O O Bi Ti O O Ti", "tags": "01110110100100100000110011110000010110001101001101000110001101001101100012212112121121211212222111121122221221122221211121122112121112212211212211111111111111111111111", "positions_angstrom": [[3.617, 1.126, 7.314], [1.775, 1.123, 10.701], [8.028, 2.757, 14.253], [8.439, 1.051, 10.448], [2.63, 7.328, 5.488], [6.653, 4.953, 10.876], [5.571, 1.412, 13.267], [6.095, 4.151, 5.725], [8.306, 6.474, 16.044], [1.507, 3.139, 6.11], [9.418, 0.23, 5.942], [1.819, 8.206, 9.862], [2.141, 4.634, 5.871], [0.182, 6.115, 5.934], [6.099, 3.514, 10.221], [10.441, 2.784, 5.778], [6.279, 2.517, 5.915], [1.749, 6.162, 6.264], [7.219, 9.412, 6.793], [8.988, 1.961, 7.864], [5.34, 0.633, 14.698], [8.889, 4.138, 14.289], [2.459, 2.173, 5.214], [8.832, 9.543, 6.894], [6.381, 5.008, 12.472], [9.259, 7.866, 14.324], [9.473, 7.458, 10.866], [1.394, 8.137, 12.375], [9.32, 8.074, 6.498], [2.61, 7.685, 8.583], [4.846, 8.746, 6.254], [6.202, 2.205, 7.514], [6.778, 5.261, 6.715], [8.23, 0.59, 12.032], [9.443, 6.507, 6.87], [0.402, 1.079, 9.807], [6.588, 0.561, 12.303], [1.699, 2.822, 7.705], [9.465, 6.393, 8.501], [7.808, 2.2, 5.463], [2.466, 8.684, 11.261], [5.943, 6.367, 10.475], [3.26, 8.761, 6.031], [1.977, 1.584, 14.223], [5.09, 1.649, 5.198], [9.194, 1.832, 6.24], [2.982, 1.545, 9.739], [7.866, 7.838, 15.204], [9.324, 9.931, 8.393], [8.249, 5.102, 10.552], [3.969, 6.852, 8.897], [2.619, 8.9, 7.509], [6.53, 4.688, 8.215], [4.102, 8.304, 11.049], [2.742, 2.65, 13.271], [3.077, 2.262, 8.341], [6.088, 8.315, 7.161], [6.265, 6.781, 6.67], [9.529, 6.03, 10.058], [2.28, 10.275, 11.405], [3.602, 1.123, 5.684], [4.16, 1.932, 12.664], [8.343, 5.433, 6.37], [1.749, 6.509, 7.871], [8.72, 1.769, 13.118], [0.344, 5.146, 10.391], [5.746, 3.326, 8.592], [9.41, 0.901, 9.124], [5.046, 7.534, 9.884], [5.972, 8.356, 8.793], [3.092, 10.142, 5.181], [4.138, 3.494, 8.442], [9.006, 0.662, 18.069], [0.306, 7.788, 21.796], [0.355, 9.539, 23.75], [1.406, 9.509, 20.038], [1.721, 9.538, 22.276], [4.296, 9.375, 16.74], [6.302, 0.411, 17.766], [6.969, 2.531, 22.294], [0.132, 7.834, 19.643], [5.558, 0.786, 21.806], [9.034, 2.65, 17.373], [6.791, 2.438, 20.212], [9.561, 4.282, 23.386], [1.441, 7.721, 18.03], [8.413, 9.535, 23.816], [0.233, 4.361, 19.609], [7.776, 2.32, 15.799], [8.081, 4.281, 22.007], [7.06, 4.324, 18.016], [6.969, 6.032, 22.294], [3.156, 9.536, 23.81], [8.415, 6.035, 23.816], [1.72, 2.537, 22.273], [6.521, 9.539, 20.029], [5.49, 7.545, 19.678], [4.638, 2.805, 18.96], [9.515, 6.034, 19.795], [6.973, 9.533, 22.29], [3.67, 3.59, 14.508], [3.702, 0.437, 19.149], [5.599, 2.531, 23.766], [5.554, 4.28, 21.808], [1.719, 6.038, 22.276], [2.835, 7.788, 21.992], [1.315, 0.836, 18.219], [8.084, 7.783, 22.002], [9.559, 7.784, 23.386], [5.924, 4.224, 19.64], [6.89, 6.011, 20.161], [5.555, 7.776, 21.807], [8.414, 2.531, 23.819], [9.562, 0.784, 23.385], [5.6, 6.029, 23.766], [2.537, 9.518, 18.037], [0.304, 4.286, 21.794], [5.553, 0.902, 19.624], [6.423, 2.743, 13.785], [9.277, 7.912, 18.066], [0.357, 2.537, 23.751], [2.72, 2.333, 18.635], [3.303, 5.52, 16.496], [4.302, 4.285, 23.388], [5.599, 9.533, 23.757], [2.761, 6.163, 18.354], [1.54, 6.13, 20.124], [2.838, 0.785, 21.99], [9.606, 2.656, 19.429], [4.303, 7.784, 23.388], [4.488, 5.671, 19.328], [6.743, 7.654, 18.172], [10.438, 0.753, 19.689], [2.834, 4.29, 21.992], [0.355, 6.035, 23.752], [7.996, 9.43, 18.384], [0.309, 0.791, 21.794], [4.304, 0.784, 23.386], [9.68, 4.595, 17.725], [1.468, 2.482, 20.238], [8.086, 0.783, 21.999], [8.239, 6.058, 18.181], [3.157, 2.536, 23.802], [3.157, 6.038, 23.807], [10.032, 8.046, 12.467], [9.715, 5.843, 14.726], [0.052, 2.225, 16.273], [10.096, 6.066, 12.944], [1.576, 1.209, 15.948], [5.94, 5.09, 15.292], [1.924, 4.177, 13.206], [0.879, 5.707, 15.254], [0.051, 3.995, 12.122], [6.608, 7.561, 14.218], [2.703, 5.279, 14.791], [9.094, 9.745, 12.313], [1.72, 2.286, 11.822], [3.834, 6.334, 13.831], [1.77, 9.957, 16.206], [9.318, 9.52, 19.979], [7.473, 9.155, 16.096], [3.058, 2.075, 16.689], [5.213, 3.248, 15.969], [5.649, 6.016, 13.84], [3.76, 8.025, 18.907], [1.91, 4.24, 18.429], [5.73, 10.089, 16.191]]}, "structure_after_r2SCAN": {"cell_angstrom": [10.5, 10.5, 29.0], "elements": "O Si Si O O Si Si O O Si O O O O O O Si Si O O O O O Si O O O O O Si O O Si Si Si O O O O O Si O Si O O Si O Si O O O O O O Si Si Si O Si O Si O O O O O Si Si Si O O O O O O O Hf O O Hf Hf O Hf O Hf O O Hf O O O Hf O O Hf O Hf O O Hf O O O O Hf O O O Hf Hf O O O Hf O Hf O Hf O O O Hf O Hf O Hf O O O Hf O O Hf O O Hf O Hf O O O Hf O O Ti Ti O O Ti O O O Bi O Ti O O O O O O O Bi Ti O O Ti", "tags": "01110110100100100000110011110000010110001101001101000110001101001101100012212112121121211212222111121122221221122221211121122112121112212211212211111111111111111111111", "positions_angstrom": [[3.617, 1.126, 7.314], [1.823, 1.021, 10.654], [8.166, 2.506, 14.229], [8.507, 0.965, 10.449], [2.63, 7.328, 5.488], [6.694, 4.893, 10.848], [5.721, 1.2, 13.269], [6.095, 4.151, 5.725], [8.507, 6.138, 15.981], [1.507, 3.139, 6.11], [9.418, 0.23, 5.942], [1.833, 8.151, 9.883], [2.141, 4.634, 5.871], [0.182, 6.115, 5.934], [6.111, 3.468, 10.206], [10.441, 2.784, 5.778], [6.279, 2.517, 5.915], [1.749, 6.162, 6.264], [7.219, 9.412, 6.793], [8.988, 1.961, 7.864], [5.548, 0.366, 14.673], [9.055, 3.884, 14.26], [2.459, 2.173, 5.214], [8.832, 9.543, 6.894], [6.452, 4.907, 12.444], [9.418, 7.605, 14.294], [9.555, 7.292, 10.902], [1.5, 8.014, 12.411], [9.32, 8.074, 6.498], [2.61, 7.685, 8.583], [4.846, 8.746, 6.254], [6.202, 2.205, 7.514], [6.778, 5.261, 6.715], [8.345, 0.417, 12.004], [9.443, 6.507, 6.87], [0.447, 1.056, 9.77], [6.719, 0.347, 12.281], [1.699, 2.822, 7.705], [9.465, 6.393, 8.501], [7.808, 2.2, 5.463], [2.52, 8.594, 11.276], [5.977, 6.312, 10.451], [3.26, 8.761, 6.031], [2.11, 1.307, 14.17], [5.09, 1.649, 5.198], [9.194, 1.832, 6.24], [3.022, 1.487, 9.71], [8.055, 7.529, 15.201], [9.324, 9.931, 8.393], [8.284, 5.006, 10.51], [3.969, 6.852, 8.897], [2.619, 8.9, 7.509], [6.53, 4.688, 8.215], [4.147, 8.228, 11.068], [2.869, 2.394, 13.235], [3.077, 2.262, 8.341], [6.088, 8.315, 7.161], [6.265, 6.781, 6.67], [9.577, 5.91, 10.025], [2.3, 10.179, 11.367], [3.602, 1.123, 5.684], [4.292, 1.663, 12.645], [8.343, 5.433, 6.37], [1.749, 6.509, 7.871], [8.882, 1.569, 13.071], [0.378, 4.996, 10.309], [5.746, 3.326, 8.592], [9.441, 0.89, 9.109], [5.077, 7.489, 9.876], [5.972, 8.356, 8.793], [3.092, 10.142, 5.181], [4.138, 3.494, 8.442], [9.278, 0.202, 18.047], [0.624, 7.271, 21.722], [0.673, 9.022, 23.677], [1.732, 9.003, 19.959], [2.039, 9.021, 22.202], [4.624, 8.993, 16.646], [6.602, 0.014, 17.741], [7.287, 2.014, 22.221], [0.452, 7.357, 19.571], [5.876, 0.269, 21.732], [9.22, 2.195, 17.347], [7.094, 1.932, 20.139], [9.879, 3.765, 23.313], [1.757, 7.222, 17.935], [8.731, 9.018, 23.742], [0.522, 3.863, 19.534], [8.024, 1.951, 15.734], [8.399, 3.764, 21.934], [7.373, 3.83, 17.963], [7.287, 5.515, 22.22], [3.474, 9.019, 23.737], [8.733, 5.518, 23.742], [2.038, 2.02, 22.2], [6.815, 9.044, 19.96], [5.791, 7.048, 19.598], [4.901, 2.322, 18.94], [9.834, 5.555, 19.755], [7.291, 9.016, 22.216], [3.805, 3.336, 14.407], [3.984, -0.055, 19.049], [5.917, 2.014, 23.693], [5.872, 3.764, 21.734], [2.037, 5.521, 22.202], [3.153, 7.271, 21.918], [1.599, 0.326, 18.134], [8.402, 7.266, 21.929], [9.877, 7.267, 23.312], [6.234, 3.712, 19.581], [7.208, 5.507, 20.079], [5.873, 7.26, 21.734], [8.732, 2.014, 23.746], [9.88, 0.268, 23.311], [5.918, 5.512, 23.693], [2.842, 9.029, 17.91], [0.622, 3.769, 21.721], [5.825, 0.414, 19.566], [6.579, 2.535, 13.747], [9.575, 7.429, 18.019], [0.675, 2.02, 23.678], [2.995, 1.814, 18.573], [3.638, 4.901, 16.452], [4.62, 3.768, 23.315], [5.917, 9.016, 23.683], [3.06, 5.665, 18.317], [1.87, 5.644, 20.052], [3.156, 0.268, 21.916], [9.887, 2.182, 19.4], [4.621, 7.267, 23.315], [4.805, 5.172, 19.239], [7.041, 7.166, 18.11], [10.735, 0.275, 19.619], [3.152, 3.773, 21.918], [0.673, 5.518, 23.679], [8.288, 8.967, 18.344], [0.627, 0.274, 21.72], [4.622, 0.267, 23.313], [9.955, 4.125, 17.682], [1.754, 1.96, 20.167], [8.404, 0.267, 21.926], [8.54, 5.593, 18.163], [3.475, 2.019, 23.729], [3.475, 5.521, 23.734], [10.142, 7.894, 12.473], [9.903, 5.556, 14.691], [0.277, 1.778, 16.295], [10.29, 5.843, 12.932], [1.789, 0.79, 15.881], [6.115, 4.914, 15.222], [2.021, 3.953, 13.21], [1.069, 5.454, 15.303], [0.146, 3.823, 12.053], [6.75, 7.392, 14.252], [2.8, 4.994, 14.722], [9.22, 9.571, 12.276], [1.823, 2.142, 11.812], [3.906, 6.142, 13.898], [2.069, 9.524, 16.095], [9.637, 9.027, 19.923], [7.764, 8.828, 16.135], [3.268, 1.696, 16.606], [5.155, 3.206, 16.038], [5.746, 5.877, 13.838], [4.086, 7.526, 18.771], [2.208, 3.745, 18.392], [6.02, 9.8, 16.118]]}, "run_times": ["melt and quench of 2 cells with the learned potential PET-MAD, 64 runs (167 atoms): 2,158 to 6,281 s each on 4 vCPUs (AMD EPYC, Intel Xeon).", "r²SCAN relaxation, 128 runs (167 atoms): 103 to 1,185 s each on 16 vCPUs (AMD EPYC, Intel Xeon).", "HSE06 single point, 4 runs (167 atoms): 488 to 725 s each on 16 vCPUs (AMD EPYC, Intel Xeon)."]}